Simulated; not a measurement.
{"formula": "Hf2FePd9", "space_group": "P4/mmm", "property": "Bader charges", "method": {"name": "r²SCAN, with Bader's analysis of the density", "program": "our DFT code", "known_error": "In our tests on over 100 crystals, our DFT code's and VASP's mean charges of an element differed by 0.01 e in the median, and by about 0.3 e at most, in perchlorates, where our DFT code's match a calculation with all the electrons."}, "notes": ["Sites are numbered by element in the order of the structure's list, and are given only where an element's atoms differ by 0.05 e or more.", "A Bader charge is not an oxidation state: in a salt it's usually smaller, and in an alloy it also counts how the atoms share the space.", "Our own script averages the atoms' charges, and gives any maximum of the density on a bond between two like atoms of a non-metal or metalloid to those atoms.", "Electrons between the atoms, as in an electride, count as an atom's unless the density has a maximum there.", "The values leave out spin–orbit coupling.", "The remaining notes are on the crystal's structure and ground state.", "r²SCAN can give a metal moments that are too large, or that the real one lacks, and can choose the wrong order."], "structure": {"cell": {"a": 3.951, "c": 11.793}, "sites": [["Hf", "2g", 0, 0, 0.3272], ["Fe", "1a", 0, 0, 0], ["Pd", "1c", 0.5, 0.5, 0], ["Pd", "2e", 0, 0.5, 0.5], ["Pd", "2h", 0.5, 0.5, 0.3318], ["Pd", "4i", 0, 0.5, 0.1625]], "relaxed_in": "r²SCAN", "starting_structure": "a calculated one from the Alexandria database"}, "values": {"mean_charges_e": {"Hf": 1.85, "Fe": 0.83, "Pd": -0.5}, "charges_of_unlike_sites_e": {"Pd1": -0.32, "Pd2": -0.58, "Pd3": -0.59, "Pd4": -0.47}, "mean_basin_volumes_Å3": {"Hf": 12.3, "Fe": 11.3, "Pd": 16.5}}, "ground_state": {"method": "r²SCAN", "program": "our DFT code", "energy_above_hull_meV_per_atom": 0, "magnetic_order": "antiferromagnetic"}, "run_times": {"this_property": ["Our DFT code, r²SCAN single point with Bader charges (24 atoms, 280 k-points, spin-polarised): 88 s on 16 vCPUs (AMD EPYC)."]}}